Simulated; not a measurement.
{"property": "hyperfine couplings of a paramagnetic defect, as ESR and ENDOR would see them", "host": "monoclinic HfO₂", "formula": "HfO2", "defect": "La on a site of Hf next to a vacancy of O", "symbol": "La_Hf–v_O", "charge": -2, "spin_S": "1/2", "lies_on": "site 2 of O's 2 kinds (3 Hf at a mean 2.08 Å in the crystal)", "method": "Every coupling is calculated by DFT, and not measured, in the plane-wave PAW program VASP 6.6.1 (a patched build), with the tensors as in Szász, Hornos, Marsman and Gali (Phys. Rev. B 88, 075202). Each is under its method's name: the screened hybrid HSE06; DD-PBE0, an unscreened hybrid with a share of 1/ε∞ = 0.22 of exact exchange (with ε∞ from r²SCAN in our DFT code); the meta-GGA r²SCAN; or the GGA PBEsol. With less exact exchange a trapped carrier tends to spread further. The cell has 144 sites, on r²SCAN's lattice from our DFT code, with the Γ point alone, a cutoff of 400 eV and the PAW files Hf_sv, La_GW and O. The starting structure and the spin came from an earlier search over sites, shapes and spins, in r²SCAN and HSE06 in our DFT code. HSE06 relaxed it at that spin, aiming at forces under 0.05 eV/Å. Each method was then made self-consistent at that one structure and spin, from HSE06's orbitals. The contact term includes VASP's perturbative term for the core's polarisation at O, which VASP finds with a GGA's potential in every method. It leaves out the frozen core's polarisation at Hf and La. No quadrupole coupling is given for La and Hf, as the field gradient there depends too much on the PAW file or on spin–orbit coupling. The calculation is scalar-relativistic, with no spin–orbit coupling, and so has no g shift and no orbital term. It has no vibrations either. Nuclear spins, moments and abundances are from EasySpin's table, after Stone (IAEA INDC(NDS)-0658 and 0650).", "lab_check": "Couplings of a host's own d metal, or of a guest like it, with spin in its d shell are hardly checked, and may be as poor as those of other transition metals. For transition-metal guests' own nuclei, the method missed its check against 28 measured couplings: HSE06's median error in a coupling's size was 39%, with 8 within 30%. DD-PBE0's was 39%, r²SCAN's 51% and PBEsol's 48%. Even the 16 d³ and d⁵ ions of V to Fe, which have little orbital moment, were all too small in size in HSE06, by 30 to 57%. The 5 d⁷ and d⁸ ions of Co, Ni and Cu, whose orbital term is left out, were all too large, by 15 to 216%. For nuclei other than transition-metal guests' own, the method passed its check against 73 measured couplings of 45 centres: HSE06's median error in a coupling's size was 7%, with 65 within 30%. DD-PBE0's was 7%, r²SCAN's 10% and PBEsol's 19%. HSE06's median error in 16 measured quadrupole couplings' sizes was 8%, and 58 of 71 centres had the point group of their source's model. Signs weren't checked, and many of the measured values were read from abstracts or from others' tables. Another 8 measured centres have no finished calculation.", "known_error": "In tests in HSE06 on a few centres, the largest coupling of the atom with the most spin changed by up to 7% in a cell twice as large (5 centres, in SiC, AlN, Si₃N₄ and HfO₂), by up to 3% with a higher cutoff and finer grids (9 centres), and by under 1% when relaxed further (10). In the first two of those tests, weaker couplings changed by up to 11% and 6%. All of those were at the Γ point. For five more centres in smaller cells of InGaZnO₄, In₂O₃ and ZnO, three of them at a mean-value point, the higher cutoff and finer grids changed none by over 4%. In narrower gaps the spin reaches further, and the errors are larger: for Se⁺ in Si, in PBEsol, 512 sites on a mesh changed the nearest Si's coupling by about 20%, and a weaker one by over a factor of two. Each PAW file was tested on a few small radicals or free ions, against all-electron X2C in PySCF in the same functional, with the coupling's operator by our own code. Each isotope below has VASP's error in a for the worst test with s-like spin, and for the worst with pure p or d spin, whose a comes from polarisation alone, where there was such a test. Those errors are percentages of the all-electron HSE06 value, and a positive one lies on the side away from zero. With p or d spin, much of r²SCAN's and PBEsol's difference from HSE06 in a is this error in the core's treatment, so b and the atoms' spins compare the functionals more fairly. The field gradients weren't tested in that way. Quadrupole couplings of B, Zn, Ga, Ge and In may be somewhat off. Searching 61 defects again, with three times the random moves, found a lower state at 7 of their 183 stable charges (4%).", "definitions": "Couplings are for H = S·A·I, with the state's whole spin S, and include the sign of the isotope's magnetic moment. The isotropic part a is the contact term. The axial part b is half of the dipolar principal value of largest size, so an axial tensor has a + 2b along its axis and a − b across it. At g = 2, 28.0 MHz splits a line by 1 mT. Vzz is the electric field gradient's principal value of largest size, and η is |Vxx − Vyy|/|Vzz|. In the methods other than HSE06, b and Vzz are from the principal values whose axes lie nearest to HSE06's. An atom's spin is the net spin, in electrons, of all the space that is nearer to it than to any other atom, so a vacancy's is shared among its neighbours. The parts by angular momentum are those within its PAW sphere, which misses much of a diffuse orbital and can take in some of a neighbour's. Places are in Å from the defect's middle. They and the axes are in the Cartesian frame of the primitive cell below. A small v is a vacancy.", "notes": ["Spin lies in the d shell of Hf. Except in high-spin d⁵ and octahedral d³, the missing orbital term can change its couplings by up to a factor of three, or even their sign."], "structure_in_HSE06": {"in_words": "One La lies 0.34 Å from a 7-fold site of Hf, with 7 O at 2.25 to 3.15 Å. A 3-fold site of O is empty, 1.76 Å from the La.", "atoms_as_element_x_y_z_spin": ["La 0.74 0.44 0.19 0.03", "Hf -1.91 -1.83 0.42 0.38", "Hf -1.53 0.15 -2.12 0.01", "O -0.21 2.37 0.84 0.01", "O 1.82 -0.98 1.65 0.00", "O 0.14 1.28 -1.93 0.00", "O 2.19 -1.04 -1.15 0.01", "O 2.16 1.73 1.84 0.00", "O -1.04 -1.16 2.25 0.03", "O 2.59 1.78 -0.95 0.00", "O -3.16 -0.92 -1.17 0.05", "O -0.13 -2.95 0.75 0.04", "O -0.27 -1.29 -2.86 0.06"]}, "spin_on_all_atoms_by_element": {"HSE06": {"Hf": 0.61, "La": 0.03, "O": 0.36}, "DD-PBE0": {"Hf": 0.61, "La": 0.03, "O": 0.37}, "r²SCAN": {"Hf": 0.61, "La": 0.02, "O": 0.36}, "PBEsol": {"Hf": 0.6, "La": 0.04, "O": 0.36}}, "isotopes": {"¹³⁹La": {"I": "7/2", "γ/2π_MHz/T": 6.061, "Q_barn": 0.2, "natural_abundance_percent": 99.91, "tests_on_radicals": {"with pure d spin": "none", "with s-like spin": {"all_electron_a_in_HSE06_MHz": 2920, "VASP's_error_percent": {"HSE06": -8, "r²SCAN": -11, "PBEsol": -17}}, "VASP's_error_in_b_in_HSE06_percent": -2}}, "¹⁷⁷Hf": {"I": "7/2", "γ/2π_MHz/T": 1.728, "Q_barn": 3.37, "natural_abundance_percent": 18.6, "tests_on_radicals": {"with pure d spin": "none", "with s-like spin": {"all_electron_a_in_HSE06_MHz": 511, "VASP's_error_percent": {"HSE06": 10, "r²SCAN": 10, "PBEsol": 12}}, "VASP's_error_in_b_in_HSE06_percent": -7}}, "¹⁷O": {"I": "5/2", "γ/2π_MHz/T": -5.774, "Q_barn": -0.0256, "natural_abundance_percent": 0.038, "tests_on_radicals": {"with s-like spin": {"all_electron_a_in_HSE06_MHz": -275, "VASP's_error_percent": {"HSE06": 3, "r²SCAN": 15, "PBEsol": 6}}, "with pure p spin": {"all_electron_a_in_HSE06_MHz": -58.8, "VASP's_error_percent": {"HSE06": 5, "r²SCAN": 69, "PBEsol": 19}}, "VASP's_error_in_b_in_HSE06_percent": 2}}}, "about_the_shells": "No symmetry was imposed on the runs. The approximate point group has those of the crystal's operations that keep the nearby atoms within 0.07 Å (0.2 Å in a flexible network, if its bonds match), and the main spins and their couplings within 15%, in HSE06 or on a mesh if one was run. Spins and tensors are averaged over it, since the supercell and its k-point often have less symmetry than the defect. Where they split like nuclei by more than that, the group found is too low. A shell is the nuclei of one element that lie about as far from the defect's middle and whose principal values match within about 5% of the largest, by symmetry or by chance. Its values are their mean, and its place, neighbours and axis are those of one of them. Only the defect's own atoms, those with the most spin and the most strongly coupled are given, and none that lies nearly as close to the defect's image in the next cell. The values are for one frozen structure, whose spin can be gathered on fewer atoms than ESR finds. A real centre that hops or tunnels between like distortions shows their average, and one on another of the host's sites may differ.", "approximate_point_group": "C1", "shells": [{"nucleus": "¹³⁹La", "count": 1, "role": "the defect's own", "place_Å": "0.74 0.44 0.19", "from_the_nearest_atom_with_the_most_spin_Å": 3.49, "neighbours": "7 O at 2.25 to 3.15 Å", "spin_on_each_atom": {"HSE06": 0.026, "DD-PBE0": 0.028, "r²SCAN": 0.024, "PBEsol": 0.04}, "spin_in_its_sphere_in_HSE06": {"p": 0.001, "d": 0.006, "f": 0.002}, "isotropic_a_MHz": {"HSE06": -29.2, "DD-PBE0": -27.8, "r²SCAN": -33.1, "PBEsol": -9.31}, "axial_b_MHz": {"HSE06": 5.95, "DD-PBE0": 6.03, "r²SCAN": 6.15, "PBEsol": 6.03}, "principal_values_in_HSE06_MHz": [-38.2, -32.0, -17.3], "axis_of_b_in_HSE06": "-0.10 0.90 0.42"}, {"nucleus": "¹⁷⁷Hf", "count": 1, "role": "the one with the most spin in HSE06", "place_Å": "-1.91 -1.83 0.42", "neighbours": "6 O at 2.13 to 2.44 Å", "spin_on_each_atom": {"HSE06": 0.38, "DD-PBE0": 0.372, "r²SCAN": 0.367, "PBEsol": 0.303}, "spin_in_its_sphere_in_HSE06": {"s": 0.004, "p": 0.006, "d": 0.256}, "isotropic_a_MHz": {"HSE06": 87.4, "DD-PBE0": 85.0, "r²SCAN": 112, "PBEsol": 80.7}, "axial_b_MHz": {"HSE06": -9.09, "DD-PBE0": -9.16, "r²SCAN": -7.63, "PBEsol": -8.1}, "principal_values_in_HSE06_MHz": [100, 92.5, 69.2], "axis_of_b_in_HSE06": "0.75 0.09 0.65"}, {"nucleus": "¹⁷⁷Hf", "count": 1, "place_Å": "-1.53 0.15 -2.12", "from_the_nearest_atom_with_the_most_spin_Å": 3.24, "neighbours": "6 O at 2.03 to 2.31 Å", "spin_on_each_atom": {"HSE06": 0.013, "DD-PBE0": 0.016, "r²SCAN": 0.012, "PBEsol": 0.043}, "spin_in_its_sphere_in_HSE06": {"s": -0.001, "d": 0.002}, "isotropic_a_MHz": {"HSE06": -27.9, "DD-PBE0": -25.1, "r²SCAN": -31.4, "PBEsol": -0.17}, "axial_b_MHz": {"HSE06": -2.64, "DD-PBE0": -2.63, "r²SCAN": -2.56, "PBEsol": -2.37}, "principal_values_in_HSE06_MHz": [-33.2, -26.9, -23.7], "axis_of_b_in_HSE06": "0.62 0.35 0.71"}, {"nucleus": "¹⁷O", "count": 1, "place_Å": "-0.27 -1.29 -2.86", "from_the_nearest_atom_with_the_most_spin_Å": 3.7, "neighbours": "3 Hf at 2.05 to 2.10 Å", "spin_on_each_atom": {"HSE06": 0.057, "DD-PBE0": 0.057, "r²SCAN": 0.059, "PBEsol": 0.055}, "spin_in_its_sphere_in_HSE06": {"s": 0.002, "p": 0.017}, "isotropic_a_MHz": {"HSE06": -20.8, "DD-PBE0": -20.7, "r²SCAN": -23.7, "PBEsol": -17.8}, "core's_part_of_a_in_HSE06_MHz": 2.69, "axial_b_MHz": {"HSE06": -3.91, "DD-PBE0": -3.95, "r²SCAN": -4.29, "PBEsol": -3.76}, "principal_values_in_HSE06_MHz": [-28.6, -17.1, -16.6], "axis_of_b_in_HSE06": "-0.19 -0.29 0.94", "quadrupole_coupling_eQVzz/h_MHz": {"HSE06": 1.06, "DD-PBE0": 1.01, "r²SCAN": 0.86, "PBEsol": 0.77}, "η_in_HSE06": 0.33}, {"nucleus": "¹⁷⁷Hf", "count": 1, "place_Å": "-4.04 0.63 0.09", "from_the_nearest_atom_with_the_most_spin_Å": 3.27, "neighbours": "7 O at 2.10 to 2.24 Å", "spin_on_each_atom": {"HSE06": 0.123, "DD-PBE0": 0.121, "r²SCAN": 0.118, "PBEsol": 0.104}, "spin_in_its_sphere_in_HSE06": {"s": 0.001, "p": 0.002, "d": 0.099}, "isotropic_a_MHz": {"HSE06": -13.1, "DD-PBE0": -12.3, "r²SCAN": -16.6}, "axial_b_MHz": {"HSE06": 4.49, "DD-PBE0": 4.55, "r²SCAN": 4.0, "PBEsol": 4.01}, "principal_values_in_HSE06_MHz": [-18.2, -16.9, -4.07], "axis_of_b_in_HSE06": "0.99 -0.09 0.10"}, {"nucleus": "¹⁷⁷Hf", "count": 1, "place_Å": "-4.55 -2.39 2.69", "from_the_nearest_atom_with_the_most_spin_Å": 3.53, "neighbours": "7 O at 2.05 to 2.24 Å", "spin_on_each_atom": {"HSE06": 0.007, "DD-PBE0": 0.007, "r²SCAN": 0.007, "PBEsol": 0.007}, "spin_in_its_sphere_in_HSE06": {"d": 0.006}, "isotropic_a_MHz": {"HSE06": 14.6, "DD-PBE0": 14.7, "r²SCAN": 14.0, "PBEsol": 14.4}, "axial_b_MHz": {"HSE06": 0.58, "DD-PBE0": 0.59, "r²SCAN": 0.52, "PBEsol": 0.56}, "principal_values_in_HSE06_MHz": [15.8, 14.4, 13.7], "axis_of_b_in_HSE06": "0.32 0.76 -0.57"}, {"nucleus": "¹⁷O", "count": 1, "place_Å": "-2.58 1.84 -0.93", "from_the_nearest_atom_with_the_most_spin_Å": 3.96, "neighbours": "4 Hf at 2.15 to 2.31 Å", "spin_on_each_atom": {"HSE06": 0.026, "DD-PBE0": 0.027, "r²SCAN": 0.024, "PBEsol": 0.022}, "spin_in_its_sphere_in_HSE06": {"s": 0.001, "p": 0.007}, "isotropic_a_MHz": {"HSE06": -7.78, "DD-PBE0": -7.76, "r²SCAN": -8.5, "PBEsol": -5.68}, "core's_part_of_a_in_HSE06_MHz": 1.18, "axial_b_MHz": {"HSE06": -1.94, "DD-PBE0": -1.95, "r²SCAN": -1.85, "PBEsol": -1.61}, "principal_values_in_HSE06_MHz": [-11.7, -5.88, -5.8], "axis_of_b_in_HSE06": "0.73 -0.63 0.27", "quadrupole_coupling_eQVzz/h_MHz": {"HSE06": -0.86, "DD-PBE0": -0.85, "r²SCAN": -0.79, "PBEsol": -0.8}, "η_in_HSE06": 0.79}, {"nucleus": "¹⁷O", "count": 1, "place_Å": "-3.53 -0.86 1.55", "from_the_nearest_atom_with_the_most_spin_Å": 2.2, "neighbours": "4 Hf at 2.14 to 2.23 Å", "spin_on_each_atom": {"HSE06": 0.057, "DD-PBE0": 0.057, "r²SCAN": 0.055, "PBEsol": 0.048}, "spin_in_its_sphere_in_HSE06": {"p": 0.011}, "isotropic_a_MHz": {"HSE06": -1.55, "DD-PBE0": -1.54, "r²SCAN": -6.3, "PBEsol": 0.14}, "core's_part_of_a_in_HSE06_MHz": 2.19, "axial_b_MHz": {"HSE06": -4.32, "DD-PBE0": -4.3, "r²SCAN": -4.12, "PBEsol": -3.67}, "principal_values_in_HSE06_MHz": [-10.2, 3.44, 2.09], "axis_of_b_in_HSE06": "0.55 0.76 -0.35", "quadrupole_coupling_eQVzz/h_MHz": {"HSE06": 0.28, "DD-PBE0": 0.28, "r²SCAN": 0.27, "PBEsol": 0.28}, "η_in_HSE06": 0.54}], "agreement_between_methods": {"about": "Each is against HSE06. The overlap is 1 − Σ|s − s′|/Σ(|s| + |s′|) over all atoms, and is 1 where their spins are the same. The counts and the mean are over the shells above that have a principal value of 5 MHz or more in HSE06, and the mean is of the changes' sizes, in the principal value whose axis lies nearest to that of HSE06's largest. DD-PBE0 has nearly HSE06's share of exact exchange in this host, so their agreement is little test.", "DD-PBE0": {"overlap_of_the_atoms'_spins": 0.99, "shells_with_the_same_sign_of_a": "8 of 8", "same_strongest_shell": true, "mean_change_in_the_largest_principal_value_percent": 2}, "r²SCAN": {"overlap_of_the_atoms'_spins": 0.97, "shells_with_the_same_sign_of_a": "8 of 8", "same_strongest_shell": true, "mean_change_in_the_largest_principal_value_percent": 15}, "PBEsol": {"overlap_of_the_atoms'_spins": 0.87, "shells_with_the_same_sign_of_a": "7 of 8", "same_strongest_shell": true, "mean_change_in_the_largest_principal_value_percent": 31}}, "host_crystal": {"space_group": "P2_1/c", "primitive_cell_Å": ["5.1136 0.0000 -0.0068", "0.0000 5.1816 0.0000", "-0.8647 0.0000 5.2237"], "supercell_matrix": [[-1, 2, -1], [1, 2, 1], [2, -1, -1]], "nearest_image_Å": 12.4}, "run_times": ["a rough start in PBEsol or PBEsol+U, an HSE06 relaxation, and the couplings in HSE06 and then in the three other methods, in VASP (143 atoms): 8,057 s on 16 vCPUs (Intel Xeon)."]}